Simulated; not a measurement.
{"formula": "RbKSiSeS2", "space_group": "C2/m", "property": "band gap", "method": {"name": "HSE06, without phonons or spin–orbit coupling, but for the values that name the coupling", "program": "dft", "known_error": "In our tests on 150 semiconductors to which it gave 1 to 4 eV, HSE06 missed the measured gap by 0.3 eV on average, and was up to about 1 eV too narrow in ionic ones."}, "notes": ["Coordinates of k are in the reciprocal axes of the conventional cell."], "structure": {"cell": {"a": 13.199, "b": 6.767, "c": 9.619, "beta": 126.49}, "sites": [["Rb", "4i", 0.2076, 0, 0.8265], ["K", "4i", 0.4219, 0, 0.6346], ["Si", "4i", 0.1187, 0, 0.1804], ["Se", "4i", 0.113, 0, 0.4061], ["S", "4g", 0, 0.2396, 0], ["S", "4i", 0.2951, 0, 0.2317]], "relaxed_in": "r²SCAN+rVV10", "starting_structure": "a calculated one from the Open Quantum Materials Database"}, "values": {"band_gap_eV": 3.41, "gap_type": "indirect", "valence_top_at": "zone-boundary point k = (1, 0, 0)", "conduction_bottom_at": "zone-boundary point k = (1, 0, −0.5)", "least_direct_gap_eV": 3.61, "least_direct_gap_at": "zone-boundary point k = (1, 0, −0.5)", "band_gap_with_spin_orbit_eV": 3.39}, "ground_state": {"method": "r²SCAN+rVV10", "program": "dft", "energy_above_hull_meV_per_atom": 0, "band_gap_eV": 2.78, "magnetic_order": "none"}, "notes_on_the_results": {"notes": ["The gap with spin–orbit coupling is HSE06's, less the 0.02 eV that the coupling takes from the gap in r²SCAN on this structure."]}, "run_times": {"this_property": ["HSE06 single point with band energies (12 atoms, 36 k-points, bands at 4 k-points): 19 s on 16 vCPUs (AMD EPYC).", "r²SCAN single point, 2 runs (12 atoms): 6 s (36 k-points) and 14 s (120 k-points) on 4 vCPUs (AMD EPYC).", "r²SCAN single point with band energies (12 atoms, 36 k-points, bands at 69 k-points): 7 s on 16 vCPUs (AMD EPYC).", "r²SCAN single point with band energies (12 atoms, 36 k-points, bands at 16 k-points): 10 s on 4 vCPUs (AMD EPYC).", "r²SCAN+SOC single point with band energies (12 atoms, 36 k-points, with a search for the band edges over many further k-points): 14 s on 16 vCPUs (AMD EPYC).", "Together these used 13 vCPU-minutes.", "Of these, the runs added for a study of the band edges with spin–orbit coupling (methods run: r²SCAN, r²SCAN+SOC) used 7.6 vCPU-minutes.", "A calculation may also rest on runs that weren't added for it."]}}